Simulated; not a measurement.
{"formula": "KMnGeF5", "space_group": "C2/c", "property": "Bader charges", "method": {"name": "r²SCAN+U (U = 1.7 eV on Mn), with Bader's analysis of the density", "program": "our DFT code", "known_error": "In our tests on over 100 crystals, our DFT code's and VASP's mean charges of an element differed by 0.01 e in the median, and by about 0.3 e at most, in perchlorates, where our DFT code's match a calculation with all the electrons."}, "notes": ["A Bader charge is not an oxidation state: in a salt it's usually smaller, and in an alloy it also counts how the atoms share the space.", "Our own script averages the atoms' charges, and gives any maximum of the density on a bond between two like atoms of a non-metal or metalloid to those atoms.", "The remaining notes are on the crystal's structure and ground state.", "In our tests on five chlorides and bromides, the gap in r²SCAN with a U was up to 1.5 eV too narrow. We have tested no fluoride, whose gap may be several eV too narrow.", "r²SCAN+U can choose the wrong magnetic order, or give one to a crystal that really has none."], "structure": {"cell": {"a": 7.903, "b": 9.429, "c": 7.989, "beta": 114.92}, "sites": [["K", "4e", 0, 0.069, 0.25], ["Mn", "4c", 0.25, 0.25, 0], ["Ge", "4e", 0, 0.4774, 0.25], ["F", "4e", 0, 0.7822, 0.25], ["F", "8f", 0.0672, 0.3288, 0.126], ["F", "8f", 0.2118, 0.0387, 0.0634]], "relaxed_in": "r²SCAN+U (U = 1.7 eV on Mn)", "starting_structure": "a calculated one from the Alexandria database"}, "values": {"mean_charges_e": {"K": 0.9, "Mn": 1.65, "Ge": 1.53, "F": -0.82}, "mean_basin_volumes_Å3": {"K": 19.2, "Mn": 10.4, "Ge": 16.8, "F": 16.4}}, "ground_state": {"method": "r²SCAN+U", "program": "our DFT code", "energy_above_hull_meV_per_atom": 182, "magnetic_order": "antiferromagnetic"}, "notes_on_the_results": {"notes": ["The basins leave out 5% of the cell, where the density is under 0.001 electrons per bohr³."]}, "run_times": {"this_property": ["Our DFT code, r²SCAN+U single point with Bader charges (16 atoms, 144 k-points, spin-polarised): 64 s on 16 vCPUs (Intel Xeon)."]}}